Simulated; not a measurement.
{"material": "amorphous Sn₃₈Ga₃₂In₃₀ oxide", "family": "amorphous oxide semiconductors", "design": {"base": "Sn", "second": "In", "second_percent": 30, "third": "Ga", "third_percent": 32, "fourth": null, "fourth_percent": 0}, "nominal_atomic_percent": {"Ga": 11.9, "In": 11.15, "O": 62.83, "Sn": 14.13}, "method": "One cell of this glass, which learned potentials quenched from the melt and DFT then relaxed. One cell's values scatter about the glass's. Springs kept the hot anions from pairing. So fast a quench leaves more disorder than a real glass has, and the composition may really crystallise or unmix. VASP then calculated the cells in r²SCAN+rVV10 at one k-point, without spin. A cell counts as relaxed if no force is over 0.15 eV/Å. A learned potential proposes how the ions follow a strain or a field, and directions in which it slides are pinned. That can leave one cell's modulus a fifth too high. The moduli are Voigt's averages, an upper bound. Neighbours are counted within 1.32 times the cation's usual distance to its three nearest anions, and their means are over the cations. The mean bond length averages each kind of bond's median. The formation energy is from the elements' crystals and molecules, whose runs had their own cutoff and k-meshes, with no correction. The electrons' responses are plain r²SCAN's. The spectrum is of independent electrons on a finer mesh, with the empty bands raised by HSE06's shift. Tauc's line is fitted where α is 30,000 to 200,000 per cm, and no gap is given where it ends well below the cells' lowest transitions. The index is at 633 nm, from ε∞ in a finite field, with that spectrum's dispersion.", "check_against_measurements": {"summary": "Against measurements on dense films and bulk glasses of oxides and oxynitrides, this method's mean error, and its root-mean-square error in a change, were: density 1% low and 5% (45 cases); Young's modulus 18% low and 21% (29 cases); index 1% high and 3% (34 cases); dielectric constant κ 3% low and 37% (76 cases); Tauc gap 13% low and 23% (31 cases, and 1 with no value). Over amorphous materials of all sorts, they were 1% high and 2% for 50 bond lengths, and 1% high and 13% for 53 coordination numbers. No formation energy or thermal conductivity was compared.", "properties": {"density": {"bar": "met", "least_change_taken_as_resolved": "12%"}, "Young's modulus": {"bar": "missed, with an error in a change of 21% (23% among films), against a bar of 11% and 64% for predicting no change", "least_change_taken_as_resolved": "26%"}, "refractive index": {"bar": "missed, with an error in a change of 4.1% among films, against a bar of 3.5% and 19% for predicting no change", "least_change_taken_as_resolved": "7%"}, "dielectric constant κ": {"bar": "missed, with an error in a change of 37% (45% among films), against a bar of 15% and 90% for predicting no change", "least_change_taken_as_resolved": "57%"}, "mean bond length": {"bar": "missed, with an error in a change of 2.7% among films, against a bar of 2% and 22% for predicting no change", "least_change_taken_as_resolved": "4%"}, "mean coordination number": {"bar": "missed, with an error in a change of 13% (15% among films), against a bar of 10% and 69% for predicting no change", "least_change_taken_as_resolved": "17%"}}}, "atoms_in_the_cell": {"Ga": 12, "In": 10, "O": 61, "Sn": 14}, "density_g_per_cm3": 6.214, "youngs_modulus_gpa": 108.398, "mean_coordination": 5.278, "mean_bond_length_angstrom": 2.036, "formation_energy_ev_per_atom": -1.834, "bulk_modulus_gpa": 118.618, "shear_modulus_gpa": 40.216, "failures": [], "structure_from_the_learned_potential": {"cubic_cell_side_angstrom": 10.754, "positions_angstrom": {"Ga": [[5.1, 8.476, 3.535], [5.99, 10.419, 6.205], [0.148, 8.127, 8.11], [8.801, 8.46, 3.452], [8.9, 0.968, 3.863], [6.795, 10.581, 9.318], [8.527, 8.232, 10.252], [6.252, 3.369, 3.768], [7.015, 6.184, 1.772], [4.071, 0.75, 0.248], [8.549, 3.248, 1.973], [8.412, 9.01, 6.784]], "In": [[1.359, 4.762, 7.312], [3.166, 9.826, 8.336], [3.525, 7.094, 5.805], [1.158, 8.295, 0.291], [6.634, 0.135, 1.968], [4.223, 1.058, 4.107], [7.066, 6.472, 5.28], [9.649, 5.355, 10.109], [6.5, 3.056, 10.209], [1.834, 9.292, 3.32]], "O": [[7.91, 1.956, 0.836], [6.663, 8.442, 6.276], [2.01, 0.621, 3.807], [5.066, 9.952, 4.64], [10.169, 0.826, 5.285], [10.627, 8.289, 3.291], [6.067, 8.8, 2.002], [8.179, 6.677, 0.462], [3.21, 1.203, 8.85], [5.473, 10.082, 8.025], [8.692, 2.8, 6.659], [2.556, 10.395, 6.414], [0.218, 1.641, 10.722], [0.663, 6.744, 6.892], [9.847, 4.154, 1.121], [2.641, 1.829, 0.588], [9.201, 2.874, 3.659], [1.923, 7.979, 4.892], [2.604, 5.345, 2.781], [1.556, 8.701, 9.054], [2.846, 5.167, 5.802], [5.197, 6.33, 1.617], [5.844, 7.678, 10.048], [3.542, 8.456, 2.549], [10.083, 9.592, 7.322], [7.596, 10.038, 0.243], [0.267, 4.144, 8.951], [1.492, 10.047, 1.441], [2.861, 3.674, 8.302], [8.842, 5.417, 6.295], [7.96, 4.273, 9.294], [0.745, 3.485, 5.684], [0.221, 6.537, 0.865], [6.353, 6.031, 7.312], [6.963, 1.643, 3.54], [9.678, 7.17, 9.077], [3.95, 7.888, 7.608], [7.699, 8.877, 8.632], [5.735, 1.091, 10.228], [9.997, 9.335, 10.709], [4.77, 3.757, 0.212], [5.126, 6.954, 4.544], [10.618, 5.414, 3.951], [3.824, 9.752, 10.437], [3.001, 6.977, 0.227], [4.403, 3.16, 3.607], [9.053, 7.942, 5.342], [5.851, 3.127, 8.112], [4.631, 0.611, 2.056], [9.959, 0.82, 2.212], [8.084, 10.098, 3.397], [5.259, 1.382, 6.042], [7.076, 4.331, 2.307], [1.257, 3.091, 2.909], [8.426, 0.879, 9.055], [0.54, 1.498, 7.727], [7.843, 0.013, 6.356], [6.768, 4.308, 5.243], [2.953, 2.345, 5.665], [1.902, 4.305, 0.356], [7.75, 6.956, 3.309]], "Sn": [[9.636, 3.965, 5.208], [9.327, 0.489, 0.182], [2.611, 3.897, 4.279], [1.646, 2.725, 9.696], [1.175, 1.276, 1.873], [5.888, 7.833, 8.122], [4.153, 2.314, 7.449], [0.731, 4.955, 1.96], [7.355, 4.249, 7.343], [4.555, 8.174, 0.723], [1.349, 1.091, 5.886], [0.126, 7.129, 4.979], [9.4, 0.983, 7.284], [3.665, 5.168, 0.923]]}}, "structure_relaxed_by_dft": {"cubic_cell_side_angstrom": 10.73, "positions_angstrom": {"Ga": [[5.091, 8.435, 3.522], [5.98, 10.397, 6.172], [0.147, 8.113, 8.092], [8.79, 8.428, 3.429], [8.86, 0.956, 3.882], [6.774, 10.563, 9.287], [8.489, 8.218, 10.235], [6.23, 3.364, 3.758], [6.995, 6.157, 1.77], [4.052, 0.757, 0.238], [8.537, 3.222, 1.975], [8.397, 8.997, 6.754]], "In": [[1.37, 4.766, 7.306], [3.165, 9.795, 8.312], [3.533, 7.08, 5.795], [1.161, 8.286, 0.3], [6.613, 0.125, 1.964], [4.223, 1.064, 4.087], [7.06, 6.449, 5.273], [9.632, 5.347, 10.086], [6.492, 3.056, 10.204], [1.842, 9.287, 3.318]], "O": [[7.883, 1.931, 0.84], [6.642, 8.418, 6.244], [2.008, 0.64, 3.8], [5.038, 9.919, 4.62], [10.161, 0.821, 5.282], [10.622, 8.276, 3.266], [6.066, 8.764, 1.992], [8.159, 6.651, 0.459], [3.198, 1.194, 8.83], [5.447, 10.066, 7.994], [8.692, 2.797, 6.662], [2.544, 10.352, 6.389], [0.2, 1.642, 10.688], [0.673, 6.734, 6.873], [9.823, 4.139, 1.12], [2.621, 1.833, 0.587], [9.151, 2.864, 3.68], [1.94, 7.968, 4.88], [2.587, 5.345, 2.782], [1.554, 8.696, 9.04], [2.844, 5.162, 5.789], [5.174, 6.298, 1.612], [5.85, 7.666, 10.028], [3.528, 8.424, 2.532], [10.069, 9.596, 7.311], [7.573, 9.996, 0.236], [0.258, 4.134, 8.925], [1.491, 10.044, 1.44], [2.869, 3.678, 8.291], [8.829, 5.415, 6.294], [7.954, 4.256, 9.282], [0.754, 3.483, 5.673], [0.212, 6.535, 0.863], [6.344, 6.012, 7.314], [6.918, 1.624, 3.546], [9.638, 7.152, 9.04], [3.94, 7.85, 7.611], [7.68, 8.862, 8.593], [5.718, 1.099, 10.194], [9.98, 9.316, 10.678], [4.743, 3.734, 0.203], [5.121, 6.904, 4.523], [10.596, 5.405, 3.942], [3.824, 9.723, 10.408], [2.992, 6.948, 0.199], [4.378, 3.172, 3.588], [9.052, 7.929, 5.328], [5.847, 3.121, 8.101], [4.613, 0.607, 2.048], [9.921, 0.83, 2.216], [8.055, 10.062, 3.396], [5.25, 1.39, 6.022], [7.049, 4.304, 2.288], [1.235, 3.091, 2.907], [8.406, 0.882, 9.033], [0.56, 1.511, 7.722], [7.833, 0.029, 6.317], [6.743, 4.291, 5.247], [2.951, 2.351, 5.666], [1.883, 4.297, 0.351], [7.741, 6.916, 3.306]], "Sn": [[9.624, 3.962, 5.208], [9.305, 0.483, 0.186], [2.589, 3.894, 4.272], [1.629, 2.712, 9.66], [1.162, 1.286, 1.874], [5.881, 7.81, 8.101], [4.151, 2.313, 7.442], [0.72, 4.955, 1.956], [7.348, 4.236, 7.336], [4.542, 8.145, 0.716], [1.36, 1.091, 5.874], [0.147, 7.119, 4.958], [9.394, 0.98, 7.277], [3.643, 5.146, 0.924]]}}, "run_times": ["melt and quench on the learned potential PET-MAD-S 1.6, 6 runs (97 to 102 atoms): 6,411 to 10,142 s each on 4 vCPUs (AMD EPYC).", "r²SCAN+rVV10 relaxation in VASP, 6 runs (97 to 102 atoms): 633 to 4,512 s each on 16 vCPUs (AMD EPYC, Intel Xeon).", "r²SCAN response to a field in VASP, 4 runs (97 to 102 atoms): 1,429 to 3,765 s each on 16 vCPUs (AMD EPYC, Intel Xeon).", "r²SCAN+rVV10 force constants in VASP, 4 runs (97 to 102 atoms): 1,358 to 2,393 s each on 16 vCPUs (AMD EPYC, Intel Xeon).", "r²SCAN+rVV10 elastic constants in VASP, 6 runs (97 to 102 atoms): 2,163 to 3,227 s each on 16 vCPUs (AMD EPYC, Intel Xeon).", "HSE06 levels in VASP, 4 runs (97 to 102 atoms): 280 to 485 s each on 16 vCPUs (AMD EPYC, Intel Xeon).", "r²SCAN optical spectrum in VASP, 4 runs (97 to 102 atoms): 1,306 to 2,470 s each on 16 vCPUs (AMD EPYC, Intel Xeon)."]}